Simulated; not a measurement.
{"step": "CHCHC* → CCHC* + H*", "covered_by": "O*, 8 in the cell, or 7.9 a nm²", "face": "Rh(111)", "about": "Part of a network of reactions for the thermal atomic layer deposition of Rh on itself. The slab was cut from the crystal at rev-vdW-DF2's lattice (a = 3.811 Å), and is 6.6 Å thick, with its lowest 50% of atoms held. In rev-vdW-DF2's tests of this slab with Cl, CO and an adatom, a finer k-mesh than the energies' moved an energy of adsorption by up to 0.01 eV (0.6%), a wider cell (where the site was the same) by 0.04 eV (2.1%), and more held layers by 0.06 eV (3.0%), where the percentages are of those energies' mean size. The clean slab has no moment in rev-vdW-DF2, but r²SCAN+rVV10 has a magnetic state that is 3 meV an atom lower, which isn't used.", "method": "Plane-wave PAW DFT in our DFT code. rev-vdW-DF2 made the structures and vibrations, from starts that learned potentials proposed, and r²SCAN+rVV10, optB88-vdW and RPBE are single points on those structures. optB88-vdW is close kin to rev-vdW-DF2, so their agreement shows little. RPBE has no dispersion, so it binds large fragments too weakly, to the slab and to each other. A star marks what is adsorbed. Energies are electronic, with no zero-point energy unless they say so. PET-MAD ran with D3 dispersion. The slab is Rh64, with its lowest 32 atoms held, in a cell of 1.01 nm² by 22.5 Å, with a dipole correction. Its k-mesh is 2×2 shifted for structures and 3×3 shifted for energies, which are extrapolated from a Gaussian smearing of 0.2 eV. Each energy had a search for lower electronic states. rev-vdW-DF2's also tested for a magnet, and the other methods have spin only where it found one. In a bond or a structure the slab's atoms are marked (s) and the layer's (l), and z is from the slab's highest atom under the layer alone. Atoms count as bonded within 1.22 times the sum of their covalent radii plus 0.1 Å, and hollows of different stacking aren't told apart. Wavenumbers are with the slab held still, so by the reduced mass the stretch of a bond to one of its atoms is too low, by up to about half where that atom is much the lighter. The layer is held still too, so the stretch of a heavy atom's bond to one of its light atoms can be several times too low. The layer's copies are spectators, and whatever the equation names is added to them. Every structure has that same count, which stay whole on the slab but are arranged anew, and its energy is taken against the layer alone, as its own search arranged it, which needn't be the lowest way. What is added can squeeze the spectators into the rest of a small cell, which can cost more than on a wide face at this coverage. Only a metal atom that is added, bare or in a complex, may bond to spectators, and not if one of its ligands is their like. Any other bond to one counts as another species, and so as another step. Whether such a layer would form, or last at a process's temperature, isn't tested here. Each reactant and product is at its lowest found, in a cell of its own with the whole layer.", "the_layer_alone_in_rev-vdW-DF2": {"copies_by_their_bonds": {"O to 3 Rh": 8}}, "search": "The learned potential PET-MAD began 18 scans and 40 guesses with the bonds half made, tried tops in 64 further arrangements of the spectators, and refined the lowest. DFT tried 3 of its lowest paths, and a lower one may exist. Moves between sites, of the spectators too, are taken to be faster than the step.", "known_errors": ["Against 15 barriers of small molecules on Ru, Rh, Ir and NiAl, derived from measurements (three are those of functionals that match molecular beams, one of them RPBE), the mean absolute error was 0.41 eV (46% of the mean size) in rev-vdW-DF2, 0.50 (55%) in r²SCAN+rVV10, 0.35 (39%) in optB88-vdW and 0.16 (18%) in RPBE. On average rev-vdW-DF2 put the 7 from the gas 0.56 eV (77%) too low, the 5 splittings on the surface 0.29 eV (31%) too low and the 3 recombinations 0.28 eV (22%) too high. In rev-vdW-DF2, 29 differences between them of over 0.2 eV (0.87 on average) were 58% off, and 86% had the right sign. So rev-vdW-DF2 missed our pass mark (0.2 eV and 25%, with differences under 50% off and 85% right in sign). RPBE met it. Trends between faces are barely tested. No measured case had a halogen, a precursor or a large ligand, or was on Mo or a silicide.", "That check is of clean faces. Among spectators only two values were checked, water's binding among O on Ru and CO's barrier to burning among O on Rh (with 0.44 of a layer, against the measured 0.5), and the mean absolute error was 0.18 eV (20% of the mean size) in rev-vdW-DF2, 0.33 (37%) in r²SCAN+rVV10, 0.18 (21%) in optB88-vdW and 0.27 (30%) in RPBE. These are too few for a pass.", "A lower arrangement may exist. A fragment that is no step's reactant has seldom had such a start.", "Of 161 random states and tops on covered faces, a search twice as long from another seed found one lower by over 0.1 eV for 29 (18%), by 1.12 eV at most, and only a higher one for 25. It found one for 1 of the 2 that had none.", "In 14 random cases with no spin in the narrower cells, VASP's r²SCAN+rVV10 gave the saddles' heights over their two ends within 0.008 eV of this program's on average (1.0% of their mean size), and 0.04 eV at worst."], "outcome": "The top is a saddle that was converged on DFT's forces, with a negative curvature along its mode. DFT relaxations from its two sides gave the structures before and after it. Those could stop at 0.05 eV/Å, so either may be a shelf and no true minimum.", "top_above_the_reactants_eV": {"covered": {"rev-vdW-DF2": 1.02, "r²SCAN+rVV10": 1.01, "optB88-vdW": 1.1, "RPBE": 1.03, "range": "0.09 eV, 9% of their mean size (0.09 eV without RPBE)"}, "clean": {"rev-vdW-DF2": 0.75, "r²SCAN+rVV10": 0.75, "optB88-vdW": 0.84, "RPBE": 0.81}}, "top_above_the_products_eV": {"covered": {"rev-vdW-DF2": 0.39, "r²SCAN+rVV10": 0.45, "optB88-vdW": 0.34, "RPBE": 0.31, "range": "0.14 eV, 38% of their mean size (0.11 eV without RPBE)"}, "clean": {"rev-vdW-DF2": 0.52, "r²SCAN+rVV10": 0.57, "optB88-vdW": 0.52, "RPBE": 0.52}}, "reaction_energy_eV": {"covered": {"rev-vdW-DF2": 0.63, "r²SCAN+rVV10": 0.56, "optB88-vdW": 0.75, "RPBE": 0.73, "range": "0.19 eV, 28% of their mean size (0.19 eV without RPBE)", "signs": "agree"}, "clean": {"rev-vdW-DF2": 0.23, "r²SCAN+rVV10": 0.19, "optB88-vdW": 0.32, "RPBE": 0.29}}, "rise_of_the_top_from_the_clean_face_eV": {"rev-vdW-DF2": 1.94, "r²SCAN+rVV10": 1.93, "optB88-vdW": 1.95, "RPBE": 2.01, "range": "0.08 eV, 4% of their mean size (0.02 eV without RPBE)", "signs": "agree"}, "rates": {"about": "By transition-state theory, at kT/h over the highest in free energy of the top and the two sides, with no tunnelling, diffusion or count of equivalent paths. Where two fragments meet, a constant is per site, and is to be multiplied by both coverages. The adsorbate's atoms vibrate harmonically on a rigid slab, with imaginary modes and those under 50 cm⁻¹ raised to that, which understates the entropy of what is loosely bound. They leave out the layer's own vibrations and the entropy of its arrangements.", "°C": [200, 300, 400], "forward": {"rev-vdW-DF2_zero_point_change_to_the_top_eV": -0.14, "rev-vdW-DF2_prefactor_over_the_top_at_300_°C_per_s": "5.3e+12", "log10_rate_constant_per_s": {"rev-vdW-DF2": [3.3, 5.0, 6.2], "r²SCAN+rVV10": [3.4, 5.1, 6.3], "optB88-vdW": [2.5, 4.3, 5.6], "RPBE": [3.1, 4.9, 6.1], "range": [0.9, 0.8, 0.7], "range_without_RPBE": [0.9, 0.8, 0.7]}}, "backward": {"rev-vdW-DF2_zero_point_change_to_the_top_eV": -0.02, "rev-vdW-DF2_prefactor_over_the_top_at_300_°C_per_s": "1.1e+13", "log10_rate_constant_per_s": {"rev-vdW-DF2": [9.0, 9.8, 10.3], "r²SCAN+rVV10": [8.4, 9.2, 9.8], "optB88-vdW": [9.5, 10.2, 10.6], "RPBE": [9.9, 10.5, 10.9], "range": [1.5, 1.3, 1.1], "range_without_RPBE": [1.1, 1.0, 0.8]}}}, "in_rev-vdW-DF2": {"apart": {"CHCHC*": "C to 3 Rh; C to 1 Rh; C to 2 Rh", "CCHC*": "C to 3 Rh (×2); C to 1 Rh", "H*": "H to 3 Rh"}, "along_the_path": {"before": {"eV_against_the_top_on_the_structures_mesh": -1.02, "parting_C4–H5_Å": 1.1, "bonded": "C to 3 Rh; C to 1 Rh; C to 2 Rh"}, "top": {"eV_against_the_top_on_the_structures_mesh": 0.0, "parting_C4–H5_Å": 1.56, "bonded": "C to 3 Rh (×2); C to 1 Rh; H to 1 Rh"}, "after": {"eV_against_the_top_on_the_structures_mesh": -0.36, "parting_C4–H5_Å": 2.95, "bonded": "C to 3 Rh (×2); C to 1 Rh; H to 3 Rh"}}, "at_the_top": {"bonds_to_the_slab_Å": {"C1–Rh(s)": [1.97, 2.0, 2.04], "C2–Rh(s)": [2.15], "C4–Rh(s)": [2.0, 2.01, 2.09], "H5–Rh(s)": [1.62]}, "own_bonds_Å": {"C1–C2": 1.44, "C2–H3": 1.09, "C2–C4": 1.45}, "bader_charge_e": -0.4, "bader_charges_e": {"C1": -0.28, "C2": -0.02, "H3": 0.12, "C4": -0.28, "H5": 0.06}, "work_function_eV": {"the_layer_alone": 6.42, "with_it": 5.91}, "wavenumbers_cm-1": "720i 315 334 447 474 502 540 579 665 817 1064 1139 1195 1867 3062", "to_the_nearest_spectators_Å": ["H5–O(l) 2.92", "C1–O(l) 3.06", "C1–O(l) 3.26"], "structure_Å": "C1 0.00 0.00 1.21; C2 -0.97 -0.80 1.91; H3 -1.67 -0.41 2.66; C4 -1.13 -2.08 1.25; H5 0.12 -2.96 1.55; Rh(s) -1.37 -0.58 -0.19; Rh(s) 0.08 1.65 0.09; Rh(s) 1.38 -0.67 -0.04; Rh(s) 0.08 -2.96 -0.07; Rh(s) -2.57 -2.94 0.13; O(l) -0.05 -5.86 1.27; O(l) 2.63 -1.57 1.26; O(l) 0.10 3.25 1.22"}}, "run_times": ["a search for a fragment's layers with the learned potential PET-MAD (84 atoms): 712 s on 16 vCPUs (AMD EPYC).", "anneals by molecular dynamics, and relaxations with a learned potential, and not DFT (72 atoms): 113 s on one shared H100.", "relaxations with a learned potential, and not DFT (72 atoms): 1 s on one shared H100.", "rev-vdW-DF2 relaxation of a slab in our DFT code, 5 runs (72 atoms): 29 to 58 s each on 16 vCPUs (AMD EPYC, Intel Xeon).", "rev-vdW-DF2 single point on a slab in our DFT code, with a search for lower electronic states, 3 runs (72 to 77 atoms): 22 to 388 s each on 16 vCPUs (AMD EPYC, Intel Xeon).", "a search for a fragment's poses with the learned potential PET-MAD (69 atoms): 176 s on 16 vCPUs (AMD EPYC).", "a search for a step's saddles with the learned potential PET-MAD, 2 runs (69 to 77 atoms): 379 to 671 s each on 16 vCPUs (AMD EPYC, Intel Xeon).", "a search for a fragment's poses among spectators with the learned potential PET-MAD (77 atoms): 274 s on 16 vCPUs (Intel Xeon).", "rev-vdW-DF2 search for a saddle and its ends in our DFT code, with the learned potential PET-MAD choosing the steps (77 atoms): 701 s on 16 vCPUs (AMD EPYC).", "r²SCAN+rVV10 single point on a slab in our DFT code, with a search for lower electronic states, 2 runs (72 to 77 atoms): 107 to 196 s each on 16 vCPUs (AMD EPYC).", "optB88-vdW single point on a slab in our DFT code, with a search for lower electronic states, 2 runs (72 to 77 atoms): 33 to 129 s each on 16 vCPUs (AMD EPYC, Intel Xeon).", "RPBE single point on a slab in our DFT code, with a search for lower electronic states, 2 runs (72 to 77 atoms): 30 to 184 s each on 16 vCPUs (AMD EPYC, Intel Xeon).", "rev-vdW-DF2 force constants of an adsorbate by finite differences in our DFT code (77 atoms): 470 s on 16 vCPUs (Intel Xeon)."]}